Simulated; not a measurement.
{"formula": "LiHgPuO5", "space_group": "C2/c", "property": "effective masses", "method": {"name": "r²SCAN without spin–orbit coupling or phonons, as the bare bands' conductivity masses, averaged over each edge's carriers at 300 K", "program": "The DFT code and BoltzTraP2 26.3.1"}, "notes": ["A carrier's mass is the harmonic mean over directions.", "The distance to the next band is the least at one k-point, among the states within 0.1 eV of the edge.", "The moments are held in their order, which a real crystal may have lost at 300 K. Another order, even of nearly the same energy, can halve or double a heavy mass.", "Values are capped at 50 mₑ. A heavier mass is only rough, and the interpolation's noise can make it far too light.", "In reality an actinide's 5f bands are much changed by spin–orbit coupling and by correlation, which are left out, so the figures for any edge that is made of them are only a rough guide.", "Coordinates of k are in the reciprocal axes of the conventional cell.", "The remaining notes are on the crystal's structure and ground state.", "A partly filled 5f shell has several states in r²SCAN, and a calculation can end in one that is up to 0.1 eV per atom above the lowest, with another gap and another ranking of the magnetic orders.", "r²SCAN puts the filled 5f levels of plutonium too high and the empty ones too low, so the real gap may be much wider than r²SCAN's, as it was by 1.5 to 2 eV in our tests of three dioxides.", "With spin–orbit coupling a gap in r²SCAN is usually too narrow, so it needn't be nearer the real one than the gap without.", "r²SCAN can choose the wrong magnetic order, or give one to a crystal that really has none."], "caution": "Some of these results are doubtful; see the notes after them.", "values": {"electron_mass_mₑ": 4.3, "electron_masses_by_direction_mₑ": {"at 4° from [101]": 1.8, "at 15° from [10−1]": 7.0, "along b": "over 50"}, "electron_density_of_states_mass_mₑ": 7.6, "effective_density_of_conduction_states_at_300_K_per_cm3": 5.3e+20, "conduction_bottom_at": "zone-boundary point k = (0, 1, 0)", "distance_to_the_next_conduction_band_of_its_spin_eV": 0.12, "hole_mass_mₑ": 3.5, "hole_masses_by_direction_mₑ": {"along b": 1.8, "at 13° from the normal to the bc plane": 5.5, "at 13° from c": 8.0}, "hole_density_of_states_mass_mₑ": 5.9, "effective_density_of_valence_states_at_300_K_per_cm3": 3.6e+20, "valence_top_at": "zone-boundary point k = (0, 1, 0)", "distance_to_the_next_valence_band_of_its_spin_eV": 0.02}, "structure": {"cell": {"a": 6.452, "b": 10.217, "c": 7.675, "beta": 112.17}, "sites": [["Li", "4e", 0, 0.0369, 0.25], ["Hg", "4e", 0, 0.4307, 0.25], ["Pu", "4c", 0.25, 0.25, 0], ["O", "4e", 0, 0.6825, 0.25], ["O", "8f", 0.0426, 0.1685, 0.0674], ["O", "8f", 0.2311, 0.4288, 0.1341]], "relaxed_in": "r²SCAN", "starting_structure": "a calculated one from the Alexandria database"}, "ground_state": {"method": "r²SCAN", "program": "dft", "energy_above_hull_meV_per_atom": 28, "magnetic_order": "antiferromagnetic"}, "notes_on_the_results": {"notes": ["Electrons, whose edge lies at the zone-boundary point k = (0, 1, 0): 1.82 mₑ at 4° from [101], 7.04 at 15° from [10−1] and 380 along b, with a harmonic mean of 4.32. Their density-of-states mass, with all bands and valleys, is 7.61 mₑ. At the edge's own wavevector, the next band of its spin lies 0.41 eV higher. Among the states within 0.1 eV of the edge, that vertical distance falls to about 0.12 eV.", "The gap of these bands, 1.34 eV, is well under HSE06's, 2.54, so their edges may be other states than the real ones, or have other shapes.", "The remaining notes are on the crystal's structure and ground state.", "The ground state's moments on plutonium are the spins alone, without the orbital moments that spin–orbit coupling brings. The real moments on plutonium, and their order, may be quite different, or they may vanish."], "on_the_method": {"known_error": "We have no test on magnets or on bands as narrow as its electrons' and holes', whose masses depend strongly on the functional, and whose real carriers often hop as small polarons."}}, "run_times": {"this_property": ["r²SCAN single point with band energies, 6 runs (16 atoms, 180 k-points, spin-polarised): from 25 s (bands at 1 k-point) to 58 s (bands at 320 k-points) on 16 vCPUs (AMD EPYC), summing to 4.3 min.", "BoltzTraP2, band interpolation and Boltzmann transport (16 atoms, 16 bands, 645 irreducible k-points): 16 s on 4 vCPUs (AMD EPYC).", "Together these used 71 vCPU-minutes."]}}